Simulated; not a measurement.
{"formula": "MgNiIrIn", "space_group": "F-43m", "property": "optical response and colour of a metal", "method": {"name": "r²SCAN", "program": "dft", "known_error": "In our tests on 21 metals, its reflectance near 633 nm missed the measured one by 4 percentage points in the median, but by 19 to 28 in copper, TiN and AuAl₂, and in an earlier test by 38 in VN."}, "notes": ["The spectrum is that of independent particles, without local fields or spin–orbit coupling. The free electrons' damping isn't calculated, but taken as 0.1 eV. The transitions between bands are smeared by 0.1 eV, and their lifetimes, which would smooth peaks and dips, are left out.", "A reflectance is a flat surface's at normal incidence, and the colour is that of its mirror reflection in daylight. They and ε are means over polarisations. The film is free-standing and has that mean ε, and the sunlight is AM1.5G. The sphere is far smaller than the wavelength, and a value for a range is a mean over photon energy.", "These are the figures of the magnetic order that is given, and can change much with that order. The plasma energy and colour can be far off if the moments are false. Its magnetic order, with its orbitals, has less symmetry than the structure, and so adds to any difference between polarisations. Domains, or warmth, would average that part out.", "The lowest plasmon is taken as the first energy at which ε₁ rises through zero with an ε₂ under 2, or under 5 if that zero is sharp. The strongest peak of energy loss can lie far higher. Over 8 eV ε₁ often grazes zero, so the plasmon can be many eV wide, and another zero could have counted. Its energy hasn't been tested against measurement.", "The remaining notes are on the crystal's structure and ground state.", "r²SCAN can give a metal moments that are too large, or that the real one lacks, and can choose the wrong order."], "caution": "The crystal's structure or ground state is in some doubt; see the notes after the results.", "structure": {"cell": {"a": 6.25}, "sites": [["Mg", "4a", 0, 0, 0], ["Ni", "4c", 0.25, 0.25, 0.25], ["Ir", "4d", 0.75, 0.75, 0.75], ["In", "4b", 0.5, 0.5, 0.5]], "relaxed_in": "r²SCAN", "starting_structure": "a calculated one from the Alexandria database"}, "values": {"unscreened_plasma_energy_of_free_electrons_eV": 4.35, "polarisation_of_plasmon_and_onset": "in the direction in which the crystal conducts best", "lowest_plasmon_eV": 14.4, "interband_onset_eV": null, "reflectance_percent": {"450 nm": 49, "550 nm": 57, "633 nm": 59, "650 nm": 60}, "permittivity_at_633_nm": {"ε1": -6.2, "ε2": 16}, "interband_ε2": {"0.5 eV": 133, "0.75 eV": 42, "1 eV": 36, "1.25 eV": 23, "1.5 eV": 20, "2 eV": 16, "3 eV": 8.5, "5 eV": 6.8}, "plasmonic_quality_−ε1/ε2_at_633_nm": 0.39, "colour_CIELAB": {"L*": 80, "a*": 0, "b*": 7, "C*": 7}, "sunlight_absorbed_by_an_opaque_piece_percent": 37, "daylight_through_a_10_nm_film_percent": 31, "width_of_hyperbolic_range_eV": null, "absorption_of_a_small_sphere_in_water_um2_per_um3": {"400 to 700 nm": 23, "700 to 1350 nm": 5.5}, "mean_interband_ε2_from_800_to_2500_nm": 40}, "ground_state": {"method": "r²SCAN", "program": "dft", "energy_above_hull_meV_per_atom": 51, "magnetic_order": "antiferromagnetic", "kind_of_order_is_decided_in_this_method": false}, "notes_on_the_results": {"notes": ["The free electrons' plasma energy is 4.35 eV (4.7 at 9° from a, 4.7 at 9° from b and 3.6 along c). The plasmon is given for light polarised in the direction in which the crystal conducts best. That polarisation's ε₁ first rises through zero at 3.38 eV, but with an ε₂ of 7.9 that is too damped to count as a plasmon. The lowest zero that is sharp, or has little loss, is the plasmon at 14.40 eV.", "Up to 8 eV, the mean ε₂ of the transitions between bands has a local peak of 7.1 at 7.5 eV. For light polarised in the direction in which the crystal conducts best, the ε₂ of the transitions between bands is already over 1 at 0.3 eV, the lowest energy that is looked at, so no onset is given. A clear window, in which it stays under 1 just above the plasmon, is looked for only where the plasmon lies under 5 eV.", "At 633 nm, depending on the polarisation, the reflectance runs from 58 to 61%, a contrast of 2 points by the unrounded values.", "The absorption of a small sphere of it in water has no strong, clear peak between 0.5 and 5 eV, but rises to 65 μm² per μm³ by 5 eV. The sphere's plasmon needs ε₁ near −3.5 and a small ε₂.", "From 3.40 eV to 3.66 eV, ε₁ is negative for one polarisation and positive for another, and that is the widest of several such stretches. But to count as hyperbolic it has to be larger in size than ε₂ in both, and no such range is 0.05 eV wide. Within that stretch it comes nearest at 3.64 eV, where ε is −0.21 + 7.5i along c and 0.23 + 7.9i along a.", "The order of its spins splits polarisations that the structure makes alike, so its contrast between polarisations and any hyperbolic range may owe something to that order, and aren't given as values.", "The remaining notes are on the crystal's structure and ground state.", "The magnetic order is undecided, since the lowest states are too close to rank with confidence.", "In its magnetic order, a distortion strains the crystal by up to 0.6%, which is averaged out in the structure that is given."]}, "run_times": {"this_property": ["r²SCAN single point with independent-particle optics (8 atoms, 1,728 k-points, 118 bands, k·p interpolation between the k-points, spin-polarised): 1.9 min on 16 vCPUs (AMD EPYC)."]}}